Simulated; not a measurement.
{"formula": "H3B3O6", "space_group": "Pnma", "property": "band gap", "method": {"name": "HSE06, without phonons or spin–orbit coupling, but for the values that name the coupling", "program": "dft", "known_error": "In our tests on crystals of molecules or rare-gas atoms, HSE06's gap was 2 to 4.6 eV narrower than our G₀W₀'s and 3.8 narrower than one measured band gap, though 0.3 above one edge of absorption."}, "notes": ["HSE06's band edges were sought on its k-mesh, at points where the ground state's bands lie at or near their edges, and where its own levels pointed to a narrower gap. So a place that symmetry doesn't fix is usually taken from those bands, and is only rough.", "Coordinates of k are in the reciprocal axes of the conventional cell.", "The remaining notes are on the crystal's structure and ground state.", "A real form can lie above another if it is made at high pressure or temperature. DFT can also misrank two forms, as r²SCAN puts rutile above anatase, and hcp Co above bcc."], "structure": {"cell": {"a": 9.691, "b": 5.829, "c": 7.912}, "sites": [["H", "4c", 0.0403, 0.25, 0.2003], ["H", "4c", 0.2049, 0.25, -0.0155], ["H", "4c", 0.4675, 0.25, 0.0265], ["B", "4c", 0.1729, 0.25, 0.4985], ["B", "4c", 0.2934, 0.25, 0.7602], ["B", "4c", 0.4181, 0.25, 0.502], ["O", "4c", 0.0432, 0.25, 0.0752], ["O", "4c", 0.0535, 0.25, 0.4083], ["O", "4c", 0.1715, 0.25, 0.6718], ["O", "4c", 0.2964, 0.25, 0.4108], ["O", "4c", 0.2973, 0.25, 0.9323], ["O", "4c", 0.4159, 0.25, 0.6751]], "relaxed_in": "r²SCAN+rVV10", "starting_structure": "a measured one from the Crystallography Open Database"}, "values": {"band_gap_eV": 8.24, "gap_type": "indirect", "valence_top_at": "near k = (0, 0, 0.33)", "conduction_bottom_at": "Γ", "least_direct_gap_eV": 8.29, "least_direct_gap_at": "Γ", "band_gap_with_spin_orbit_eV": 8.24}, "ground_state": {"method": "r²SCAN+rVV10", "program": "dft", "energy_above_hull_meV_per_atom": 18, "band_gap_eV": 6.92, "magnetic_order": "none"}, "notes_on_the_results": {"notes": ["At their nearest, the two edges' k-points lie 0.26 Å⁻¹ apart.", "Spin–orbit coupling doesn't change the gap in r²SCAN on this structure, and so is taken not to change HSE06's.", "The remaining notes are on the crystal's structure and ground state.", "Its volume ends 8% smaller and its cell's b ends 7% shorter than in the measured structure from which it began. The calculation leaves out thermal and zero-point expansion.", "The crystal lies 18 meV per atom above another structure of this formula, a measured one (COD 9016135) in space group P2_1/c, whose strongest bonds, judged by their lengths, form chains."]}, "run_times": {"this_property": ["HSE06 single point with band energies, 2 runs (48 atoms, 18 k-points): 21 s (bands at 1 k-point) and 28 s (bands at 6 k-points) on 16 vCPUs (AMD EPYC).", "r²SCAN single point (48 atoms, 24 k-points): 21 s on 4 vCPUs (AMD EPYC).", "r²SCAN single point (48 atoms, 90 k-points): 9 s on 16 vCPUs (AMD EPYC).", "r²SCAN single point with band energies, 2 runs (48 atoms, 24 k-points): 8 s (bands at 11 k-points) and 15 s (bands at 57 k-points) on 16 vCPUs (AMD EPYC).", "r²SCAN+SOC single point with band energies (48 atoms, 24 k-points, with a search for the band edges over many further k-points): 18 s on 16 vCPUs (AMD EPYC).", "Together these used 28 vCPU-minutes.", "Of these, the runs added for a study of the band edges with spin–orbit coupling (methods run: r²SCAN, r²SCAN+SOC) used 15 vCPU-minutes.", "A calculation may also rest on runs that weren't added for it."]}}